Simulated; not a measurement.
{"material": "amorphous Ti₀.₉Sc₀.₁O₁.₉₅ on monolayer WSe₂", "family": "amorphous insulators on monolayer channels", "design": {"channel": "WSe2", "host": "Ti", "guest": "Sc", "share": 0.1, "nitrogen": 0}, "what": "one periodic stack of amorphous Ti₀.₉Sc₀.₁O₁.₉₅ and monolayer WSe₂, with two interfaces", "formula": "Sc4Ti38W12H8O86Se24", "method": "A stack is periodic, with one perfect trigonal prismatic sheet of 12 formula units between the two faces of a film of the insulator. The film was melted and quenched alone by the learned potential PET-MAD, with every mass set to 25 u, and four hydrogens on each face, which extra anions balance (two H₂O in an oxide). Restraints kept it within 21 Å, the anions apart, and each hydrogen on an anion near its face. That potential, with D3's dispersion, laid the sheet on the film and set the stack's height. Then r²SCAN+rVV10 relaxed its atoms for up to about eight steps at Γ, and r²SCAN at one other k-point lined up the sheet and the film's middle by the potentials at their atoms. The insulator's edges are medians over 6 cells of the glass alone, which PET-MAD quenched and r²SCAN relaxed. They are from PBE0 with 1/ε∞ of exact exchange, in one snapshot of PET-MAD's zero-point and 300 K vibrations. The sheet is cut from the 2H crystal, as r²SCAN+rVV10 relaxes that. Its edges are the free sheet's in HSE06, each moved as spin–orbit coupling moves r²SCAN's. The code is our DFT code, but for the crystal, the spin–orbit shifts and the glass's ε∞, which are VASP's.", "check_against_measurements": {"summary": "This method failed its check, against 20 barriers for holes by photoemission on MoS₂ and WS₂ of one or more layers. A change of insulator was 1.31 eV off (root mean square), where 0.5 was allowed and predicting no change gives 1.28. The values were 1.0 eV off, and the worst, one each of TiO₂ and ZnO, 2.5 eV. Three changes of channel on silica were 0.95 eV off, against 0.57. Six conduction edges by internal photoemission were from 0.4 eV too low to 1.4 eV too high. These figures are from before hydrogen was tethered to the anions in the melt. The channel's gap, which the barrier for electrons subtracts, is unchecked, as are the density, the permittivity and the bonds.", "properties": {}}, "caveats": ["The barriers rest on the dipoles of the film's faces, which the potential and the assumed amount of hydrogen set, and the standard errors leave that out. The potential feels no long-range field, and nothing keeps a film unpolarised. So a stack's barriers are for the film's middle, between faces whose own can differ by 2 eV. An insulator that is grown on a sheet may meet it quite differently, and its screening of the sheet's gap isn't included.", "A stack has a gap if r²SCAN gives it over 0.3 eV at its one k-point. The others are averaged in, and the mean is unsound if they are the majority.", "By our own rule, a cell is partly crystallised if its cations' strongest Bragg peak is over half a perfect crystal's. Glassy ones have 0.15 to 0.4 of it, and some lie between.", "The hybrid's gaps of these glasses can miss those of real films by about 2 eV either way. Silica's is 9.9 eV against a measured 8.9 (Afanas'ev and Stesmans, 2000).", "The quick quench leaves defects in some films, such as molecules of water, or silicon with under four anions."], "this_stack": {"electron_barrier_ev": -0.35, "hole_barrier_ev": 3.349, "r2scan_gap_at_one_k_point_ev": 1.05}, "mean_of_all_stacks": {"electron_barrier_ev": -0.298, "hole_barrier_ev": 3.301, "percent_with_a_gap": 100.0}, "partly_crystallised": false, "strongest_bragg_peak_of_the_cations": 0.267, "closest_pair_across_without_hydrogen": {"atoms": "Se–O", "angstrom": 2.91}, "hydrogens_on_no_anion": 0, "quench_ps": 14.7, "structure_from_learned_potential": {"lattice_angstrom": [[11.424, 0.0, 0.0], [-5.712, 9.894, 0.0], [0.0, 0.0, 23.624]], "sites_fractional": [["W", 0.1582, 0.6851, 0.0686], ["Se", 0.8254, 0.3528, 0.9973], ["Se", 0.8248, 0.3516, 0.1384], ["W", 0.3249, 0.0188, 0.0686], ["Se", 0.9913, 0.6857, 0.9984], ["Se", 0.9908, 0.686, 0.1387], ["W", 0.1579, 0.1864, 0.0682], ["Se", 0.8227, 0.8508, 0.9984], ["Se", 0.8235, 0.8549, 0.1371], ["W", 0.3242, 0.5178, 0.0678], ["Se", 0.9926, 0.1865, 0.9969], ["Se", 0.991, 0.1857, 0.1385], ["W", 0.492, 0.8514, 0.0685], ["Se", 0.1581, 0.5193, 0.9975], ["Se", 0.158, 0.5182, 0.1386], ["W", 0.4904, 0.3509, 0.0677], ["Se", 0.1577, 0.0194, 0.9985], ["Se", 0.1578, 0.0193, 0.1388], ["W", 0.6566, 0.6845, 0.0683], ["Se", 0.3245, 0.3517, 0.9972], ["Se", 0.3249, 0.352, 0.1385], ["W", 0.8252, 0.0208, 0.0672], ["Se", 0.4913, 0.6849, 0.9976], ["Se", 0.4904, 0.6838, 0.1384], ["W", 0.6586, 0.1858, 0.0676], ["Se", 0.3256, 0.8514, 0.999], ["Se", 0.3254, 0.852, 0.1388], ["W", 0.8243, 0.518, 0.0684], ["Se", 0.4907, 0.1843, 0.9975], ["Se", 0.492, 0.1854, 0.1384], ["W", 0.9907, 0.853, 0.0683], ["Se", 0.6582, 0.5183, 0.9978], ["Se", 0.6566, 0.5172, 0.138], ["W", 0.9916, 0.352, 0.0678], ["Se", 0.6571, 0.0182, 0.9971], ["Se", 0.6588, 0.0196, 0.1378], ["Ti", 0.0603, 0.8311, 0.5787], ["O", 0.3393, 0.3463, 0.522], ["Ti", 0.2588, 0.8585, 0.8208], ["O", 0.8878, 0.4531, 0.53], ["Ti", 0.6626, 0.3758, 0.7921], ["O", 0.7981, 0.7096, 0.237], ["Ti", 0.8701, 0.983, 0.8454], ["Ti", 0.2827, 0.5971, 0.7915], ["O", 0.9225, 0.2216, 0.5535], ["O", 0.6913, 0.4416, 0.6087], ["O", 0.4379, 0.5709, 0.3046], ["O", 0.6794, 0.8834, 0.8427], ["Ti", 0.5707, 0.8463, 0.7821], ["O", 0.6301, 0.3394, 0.4922], ["O", 0.4718, 0.0054, 0.4886], ["O", 0.9653, 0.1634, 0.8517], ["O", 0.6468, 0.1411, 0.5581], ["O", 0.0437, 0.8378, 0.4451], ["O", 0.8075, 0.7, 0.6817], ["Ti", 0.9829, 0.5049, 0.3493], ["O", 0.3674, 0.2861, 0.3548], ["O", 0.0879, 0.6861, 0.3865], ["O", 0.6803, 0.8379, 0.7207], ["O", 0.8198, 0.3464, 0.351], ["O", 0.8009, 0.2513, 0.4542], ["O", 0.8724, 0.7182, 0.7902], ["O", 0.9259, 0.3936, 0.6364], ["O", 0.9344, 0.8967, 0.5654], ["O", 0.5481, 0.2065, 0.3912], ["Ti", 0.7214, 0.3274, 0.4136], ["O", 0.1151, 0.8573, 0.2874], ["O", 0.4452, 0.8416, 0.5766], ["O", 0.1768, 0.4512, 0.8433], ["O", 0.1113, 0.7118, 0.528], ["O", 0.8244, 0.4793, 0.829], ["O", 0.7972, 0.8152, 0.4508], ["O", 0.5827, 0.8666, 0.465], ["Ti", 0.3652, 0.1463, 0.395], ["Ti", 0.2894, 0.6726, 0.538], ["Ti", 0.6304, 0.7006, 0.6685], ["O", 0.1215, 0.1726, 0.5954], ["O", 0.2309, 0.2305, 0.8151], ["Ti", 0.9196, 0.0569, 0.5865], ["O", 0.3405, 0.2918, 0.7001], ["O", 0.4412, 0.1465, 0.7136], ["O", 0.9093, 0.9635, 0.7738], ["O", 0.3294, 0.4898, 0.418], ["Ti", 0.2231, 0.1557, 0.5349], ["O", 0.5426, 0.5147, 0.6855], ["O", 0.8188, 0.5339, 0.4221], ["Ti", 0.1151, 0.2901, 0.8073], ["Sc", 0.4323, 0.8844, 0.4173], ["O", 0.3568, 0.1588, 0.4707], ["O", 0.9456, 0.5692, 0.2839], ["Ti", 0.8452, 0.0443, 0.7198], ["O", 0.4694, 0.637, 0.7809], ["O", 0.7645, 0.9597, 0.5394], ["Ti", 0.8214, 0.5537, 0.6697], ["O", 0.2128, 0.668, 0.6157], ["O", 0.5918, 0.935, 0.3618], ["Ti", 0.2314, 0.5716, 0.4009], ["Ti", 0.1325, 0.8672, 0.3649], ["O", 0.5358, 0.8411, 0.251], ["Ti", 0.4264, 0.46, 0.7463], ["O", 0.3181, 0.9609, 0.3781], ["Ti", 0.7669, 0.7794, 0.5315], ["Ti", 0.7112, 0.9047, 0.4059], ["O", 0.9484, 0.6338, 0.6115], ["O", 0.1637, 0.0551, 0.7319], ["O", 0.3945, 0.7985, 0.8179], ["Ti", 0.5837, 0.9563, 0.5327], ["O", 0.4709, 0.9109, 0.7152], ["O", 0.1409, 0.0364, 0.3813], ["Ti", 0.9556, 0.3548, 0.4962], ["O", 0.8078, 0.0881, 0.6419], ["O", 0.2934, 0.7108, 0.4612], ["O", 0.6715, 0.7519, 0.5983], ["O", 0.1283, 0.6378, 0.8328], ["Ti", 0.7348, 0.6337, 0.3859], ["O", 0.9525, 0.5735, 0.7221], ["Ti", 0.9972, 0.9844, 0.4313], ["Ti", 0.9393, 0.7215, 0.2785], ["O", 0.8861, 0.0368, 0.3972], ["Sc", 0.996, 0.8655, 0.7201], ["Ti", 0.4563, 0.467, 0.3583], ["O", 0.4931, 0.3735, 0.7935], ["O", 0.4051, 0.6117, 0.5316], ["O", 0.3567, 0.7248, 0.3584], ["O", 0.127, 0.4891, 0.3358], ["O", 0.0439, 0.4804, 0.4357], ["O", 0.2445, 0.6596, 0.7282], ["O", 0.6419, 0.5206, 0.3318], ["O", 0.4355, 0.2054, 0.5832], ["Ti", 0.5026, 0.171, 0.5218], ["O", 0.5625, 0.5349, 0.4253], ["Ti", 0.7312, 0.4959, 0.5354], ["O", 0.1217, 0.8137, 0.7726], ["Ti", 0.0032, 0.6676, 0.4642], ["O", 0.6612, 0.1962, 0.6667], ["O", 0.1991, 0.9896, 0.5497], ["O", 0.0771, 0.1067, 0.4865], ["Ti", 0.7912, 0.2264, 0.6115], ["Sc", 0.518, 0.3076, 0.6591], ["O", 0.1838, 0.8652, 0.8907], ["O", 0.9399, 0.8902, 0.8819], ["O", 0.6613, 0.7588, 0.3571], ["O", 0.6237, 0.5752, 0.5257], ["Ti", 0.4431, 0.5026, 0.4911], ["O", 0.6232, 0.2068, 0.7951], ["O", 0.7055, 0.0472, 0.7594], ["Ti", 0.5728, 0.0996, 0.7282], ["O", 0.4512, 0.6767, 0.6643], ["O", 0.6884, 0.411, 0.7174], ["O", 0.3443, 0.0393, 0.8126], ["O", 0.1296, 0.49, 0.5391], ["O", 0.0972, 0.8673, 0.6493], ["Ti", 0.3569, 0.7553, 0.6693], ["Ti", 0.0356, 0.5398, 0.5928], ["O", 0.2509, 0.4333, 0.7483], ["O", 0.6081, 0.1112, 0.2717], ["O", 0.87, 0.6772, 0.5185], ["Ti", 0.9683, 0.6234, 0.7926], ["Ti", 0.5092, 0.755, 0.3173], ["O", 0.9041, 0.7573, 0.35], ["Sc", 0.138, 0.1842, 0.6815], ["Ti", 0.3189, 0.1589, 0.7685], ["O", 0.9498, 0.0014, 0.6659], ["O", 0.0079, 0.2106, 0.7344], ["H", 0.5697, 0.9388, 0.2527], ["H", 0.5929, 0.0886, 0.3115], ["H", 0.6909, 0.197, 0.2722], ["H", 0.7091, 0.6497, 0.2522], ["H", 0.2326, 0.956, 0.9055], ["H", 0.028, 0.8968, 0.885], ["H", 0.8775, 0.7631, 0.826], ["H", 0.1125, 0.5771, 0.8642]]}, "structure_after_r2scan": {"lattice_angstrom": [[11.424, 0.0, 0.0], [-5.712, 9.894, 0.0], [0.0, 0.0, 23.624]], "sites_fractional": [["W", 0.1445, 0.6985, 0.0673], ["Se", 0.8102, 0.3655, 0.996], ["Se", 0.8101, 0.3642, 0.1377], ["W", 0.3109, 0.0312, 0.0672], ["Se", 0.9768, 0.6977, 0.9967], ["Se", 0.9782, 0.6994, 0.1377], ["W", 0.1438, 0.1988, 0.0665], ["Se", 0.8089, 0.8654, 0.9963], ["Se", 0.8091, 0.8672, 0.1365], ["W", 0.31, 0.5309, 0.066], ["Se", 0.9779, 0.1998, 0.9956], ["Se", 0.9773, 0.1989, 0.1373], ["W", 0.4784, 0.8641, 0.0674], ["Se", 0.1432, 0.5324, 0.9957], ["Se", 0.1442, 0.5311, 0.1375], ["W", 0.4761, 0.3639, 0.0662], ["Se", 0.1439, 0.0317, 0.9966], ["Se", 0.1435, 0.0319, 0.1375], ["W", 0.6428, 0.6978, 0.0665], ["Se", 0.31, 0.3644, 0.9952], ["Se", 0.3102, 0.3649, 0.1371], ["W", 0.8107, 0.0335, 0.0661], ["Se", 0.4769, 0.6981, 0.9955], ["Se", 0.4759, 0.6954, 0.1373], ["W", 0.6434, 0.1985, 0.0665], ["Se", 0.3131, 0.8641, 0.9976], ["Se", 0.3118, 0.8649, 0.1383], ["W", 0.8101, 0.5314, 0.0673], ["Se", 0.4763, 0.1972, 0.9957], ["Se", 0.477, 0.1985, 0.1375], ["W", 0.9762, 0.8652, 0.0668], ["Se", 0.6442, 0.5313, 0.9959], ["Se", 0.6415, 0.5301, 0.137], ["W", 0.977, 0.3653, 0.0666], ["Se", 0.6429, 0.0315, 0.9957], ["Se", 0.6449, 0.0326, 0.137], ["Ti", 0.0609, 0.8261, 0.5778], ["O", 0.3447, 0.3446, 0.5212], ["Ti", 0.2602, 0.8519, 0.8225], ["O", 0.8919, 0.4507, 0.53], ["Ti", 0.6656, 0.369, 0.7929], ["O", 0.8048, 0.7227, 0.2388], ["Ti", 0.8716, 0.9702, 0.8475], ["Ti", 0.2838, 0.5861, 0.7961], ["O", 0.9276, 0.2202, 0.5553], ["O", 0.6888, 0.4326, 0.6102], ["O", 0.4454, 0.5709, 0.3055], ["O", 0.6807, 0.8725, 0.843], ["Ti", 0.5697, 0.8344, 0.7844], ["O", 0.6391, 0.3437, 0.4936], ["O", 0.4852, 0.0117, 0.486], ["O", 0.9681, 0.1505, 0.8528], ["O", 0.6514, 0.1411, 0.559], ["O", 0.0501, 0.8366, 0.4445], ["O", 0.8047, 0.693, 0.6827], ["Ti", 0.9871, 0.5062, 0.3487], ["O", 0.3744, 0.2861, 0.3564], ["O", 0.096, 0.6869, 0.3859], ["O", 0.6784, 0.8304, 0.7208], ["O", 0.8279, 0.3446, 0.3522], ["O", 0.808, 0.2509, 0.4559], ["O", 0.8784, 0.7112, 0.7902], ["O", 0.9255, 0.3938, 0.6371], ["O", 0.937, 0.8936, 0.5659], ["O", 0.5564, 0.2076, 0.3932], ["Ti", 0.7304, 0.3287, 0.4145], ["O", 0.1204, 0.8581, 0.287], ["O", 0.4487, 0.8401, 0.5715], ["O", 0.1817, 0.4422, 0.8466], ["O", 0.1131, 0.7062, 0.5283], ["O", 0.8309, 0.4718, 0.8269], ["O", 0.8039, 0.8184, 0.4516], ["O", 0.5892, 0.8657, 0.4639], ["Ti", 0.373, 0.1457, 0.3953], ["Ti", 0.2944, 0.6756, 0.5382], ["Ti", 0.6272, 0.6949, 0.6683], ["O", 0.1249, 0.1653, 0.5964], ["O", 0.2347, 0.2216, 0.8158], ["Ti", 0.9229, 0.0557, 0.5877], ["O", 0.341, 0.2844, 0.701], ["O", 0.4446, 0.1424, 0.7142], ["O", 0.9073, 0.9517, 0.7746], ["O", 0.3364, 0.4915, 0.4187], ["Ti", 0.2306, 0.1528, 0.5362], ["O", 0.5413, 0.5081, 0.6864], ["O", 0.8298, 0.5341, 0.4202], ["Ti", 0.1173, 0.2797, 0.8101], ["Sc", 0.44, 0.8862, 0.4159], ["O", 0.3633, 0.1567, 0.4713], ["O", 0.9459, 0.5689, 0.2842], ["Ti", 0.8467, 0.036, 0.7215], ["O", 0.4706, 0.6283, 0.7825], ["O", 0.7695, 0.96, 0.5399], ["Ti", 0.8198, 0.5476, 0.6705], ["O", 0.2147, 0.6718, 0.6169], ["O", 0.6001, 0.9358, 0.3612], ["Ti", 0.2382, 0.5735, 0.4007], ["Ti", 0.1374, 0.8684, 0.3636], ["O", 0.5451, 0.8421, 0.2511], ["Ti", 0.4264, 0.4512, 0.7478], ["O", 0.3241, 0.9614, 0.3784], ["Ti", 0.771, 0.7775, 0.5311], ["Ti", 0.7197, 0.9064, 0.4051], ["O", 0.9375, 0.6249, 0.6082], ["O", 0.1657, 0.0455, 0.7321], ["O", 0.3958, 0.7892, 0.8197], ["Ti", 0.5908, 0.9573, 0.5308], ["O", 0.4667, 0.9019, 0.7171], ["O", 0.1475, 0.0371, 0.3812], ["Ti", 0.9631, 0.3552, 0.4975], ["O", 0.8149, 0.088, 0.6434], ["O", 0.2995, 0.7135, 0.4615], ["O", 0.6761, 0.7528, 0.599], ["O", 0.1312, 0.6301, 0.8352], ["Ti", 0.741, 0.6342, 0.3847], ["O", 0.9585, 0.5763, 0.7199], ["Ti", 0.0052, 0.9844, 0.4316], ["Ti", 0.9441, 0.7236, 0.2766], ["O", 0.8947, 0.0378, 0.3973], ["Sc", 0.9961, 0.8568, 0.721], ["Ti", 0.4622, 0.4673, 0.3592], ["O", 0.4967, 0.3675, 0.7937], ["O", 0.4051, 0.6078, 0.5311], ["O", 0.3647, 0.7255, 0.3587], ["O", 0.1324, 0.4897, 0.337], ["O", 0.0509, 0.4853, 0.4377], ["O", 0.2399, 0.6441, 0.7318], ["O", 0.6471, 0.5178, 0.3324], ["O", 0.4342, 0.2002, 0.5826], ["Ti", 0.5107, 0.1735, 0.5213], ["O", 0.5704, 0.537, 0.4259], ["Ti", 0.7403, 0.4975, 0.5386], ["O", 0.1281, 0.8066, 0.7721], ["Ti", 0.0092, 0.6645, 0.4623], ["O", 0.6636, 0.1881, 0.6681], ["O", 0.2017, 0.9837, 0.5491], ["O", 0.085, 0.1053, 0.4872], ["Ti", 0.7936, 0.2242, 0.613], ["Sc", 0.5158, 0.3013, 0.6598], ["O", 0.1747, 0.8619, 0.8887], ["O", 0.9398, 0.8736, 0.8804], ["O", 0.6694, 0.7588, 0.3573], ["O", 0.6298, 0.5741, 0.5273], ["Ti", 0.4492, 0.5024, 0.4914], ["O", 0.6271, 0.2005, 0.7957], ["O", 0.7057, 0.0395, 0.7596], ["Ti", 0.5743, 0.0912, 0.7298], ["O", 0.4477, 0.6706, 0.6639], ["O", 0.6893, 0.4045, 0.7179], ["O", 0.3506, 0.0322, 0.8126], ["O", 0.1321, 0.4877, 0.542], ["O", 0.0952, 0.857, 0.6488], ["Ti", 0.3488, 0.744, 0.6747], ["Ti", 0.0385, 0.5403, 0.5937], ["O", 0.2511, 0.4246, 0.751], ["O", 0.6094, 0.1035, 0.2715], ["O", 0.8753, 0.6777, 0.5159], ["Ti", 0.9741, 0.6168, 0.7921], ["Ti", 0.5178, 0.7559, 0.3167], ["O", 0.9118, 0.7578, 0.3499], ["Sc", 0.1396, 0.1763, 0.6831], ["Ti", 0.3211, 0.1494, 0.7691], ["O", 0.9512, 0.9946, 0.6671], ["O", 0.011, 0.201, 0.737], ["H", 0.5744, 0.9397, 0.2517], ["H", 0.6232, 0.0954, 0.3114], ["H", 0.6854, 0.1891, 0.2606], ["H", 0.7136, 0.648, 0.2436], ["H", 0.2268, 0.9492, 0.9067], ["H", 0.0277, 0.8792, 0.8867], ["H", 0.8864, 0.7583, 0.8262], ["H", 0.1119, 0.5795, 0.8703]]}, "definitions": "The barrier for holes is the channel's valence edge less the insulator's, and that for electrons is the insulator's conduction edge less the channel's. By our own rule, the glass's valence edge passes over one filled level for every 20 anions, which in oxides usually puts it 0.2 to 0.7 eV under the highest, and with nitrogen can put it further. Its conduction edge passes over up to as many empty levels that are spread over fewer than ten atoms.", "run_times": ["r²SCAN and HSE06 on the channel in our DFT code, 2 runs (3 to 12 atoms): 24 to 45 s each on 16 vCPUs (AMD EPYC, Intel Xeon).", "melt, quench and vibrations of the glass with PET-MAD, 6 runs (106 atoms): 1,578 to 1,669 s each on 4 vCPUs (AMD EPYC).", "r²SCAN relaxation of the glass in our DFT code, 6 runs (106 atoms): 140 to 824 s each on 16 vCPUs (AMD EPYC, Intel Xeon).", "levels of the glass in our DFT code, once with HSE06 and twice with dielectric-dependent PBE0, 6 runs (106 atoms): 296 to 1,146 s each on 16 vCPUs (AMD EPYC, Intel Xeon).", "melt and quench of the film with PET-MAD, 16 runs (136 atoms): 1,655 to 2,268 s each on 4 vCPUs (AMD EPYC).", "relaxation of the sheet on the film with PET-MAD and D3, 16 runs (172 atoms): 374 to 688 s each on 4 vCPUs (AMD EPYC, Intel Xeon).", "r²SCAN+rVV10 relaxation of the stack in our DFT code, 16 runs (172 atoms): 77 to 213 s each on 16 vCPUs (AMD EPYC, Intel Xeon)."]}